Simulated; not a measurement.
{"formula": "In2GaAlTe4", "space_group": "C2", "property": "electronic permittivity and Born charges", "method": {"name": "HSE06 perturbation theory, with the ions held, on the structure from r²SCAN+rVV10", "program": "dft", "known_error": "In our tests of HSE06 on 19 crystals without moments, the electronic permittivity was typically 2% from the measured one, and at worst 35% too low."}, "notes": ["The indices and the reflectance, at normal incidence, hold well below the gap and above the vibrations, and the polarisability is by Clausius and Mossotti's relation. A single permittivity is a mean over directions, and the single index and the reflectance follow from the mean electronic permittivity. The principal indices are listed lowest first, and the birefringence is their spread.", "Tensors have x along a and y in the plane of a and b, and a Born tensor is that of the atom at its site's listed position, with a row for each direction of the field. An element's sites are numbered in the structure's order.", "The structure's stability wasn't tested in HSE06.", "The values leave out spin–orbit coupling.", "The remaining notes are on the crystal's structure and ground state.", "Without spin–orbit coupling, a narrow gap in r²SCAN+rVV10 of a compound of Sb, Te, Hg or Tl can be too wide as well as too narrow."], "caution": "Some of these results are doubtful; see the notes after them.", "values": {"electronic_permittivity": 13.3, "refractive_index": 3.65, "principal_refractive_indices": [3.222, 3.396, 4.248], "birefringence": 1.026, "reflectance_below_the_gap": 0.325, "electronic_polarisability_Å3_per_formula_unit": 49.9, "electronic_permittivity_tensor": [[10.4, 0, 0.1], [0, 11.5, 0], [0.1, 0, 18.0]], "born_charges_e": [{"site": "In1", "mean": 2.31, "tensor": [[2.28, 0, -0.08], [0, 2.4, 0], [-0.4, 0, 2.25]]}, {"site": "In2", "mean": 2.37, "tensor": [[2.15, 0, 0.15], [0, 2.51, 0], [0.43, 0, 2.45]]}, {"site": "Ga", "mean": 2.95, "tensor": [[2.41, 0, -0.03], [0, 2.34, 0], [-0.02, 0, 4.11]]}, {"site": "Al", "mean": 2.68, "tensor": [[2.08, 0, 0.27], [0, 2.2, 0], [-0.65, 0, 3.76]]}, {"site": "Te1", "mean": -2.59, "tensor": [[-2.23, -0.5, -0.24], [-0.36, -2.4, -0.7], [0.29, -1.24, -3.13]]}, {"site": "Te2", "mean": -2.57, "tensor": [[-2.23, 0.58, 0.09], [0.42, -2.33, -0.87], [0.03, -0.86, -3.16]]}]}, "structure": {"cell": {"a": 8.89, "b": 10.439, "c": 7.126, "beta": 128.2}, "sites": [["In", "2a", 0, 0, 0], ["In", "2b", 0, 0.2508, 0.5], ["Ga", "2a", 0, 0.4194, 0], ["Al", "2b", 0, 0.6703, 0.5], ["Te", "4c", 0.2071, 0.5295, 0.429], ["Te", "4c", 0.2175, 0.7795, 0.9253]], "relaxed_in": "r²SCAN+rVV10", "starting_structure": "a calculated one from the Alexandria database"}, "ground_state": {"method": "r²SCAN+rVV10", "program": "dft", "energy_above_hull_meV_per_atom": 118, "magnetic_order": "none"}, "notes_on_the_results": {"notes": ["Where the gap without exact exchange is narrow or closed, as it is here, HSE06's electronic permittivity can be far off.", "The remaining notes are on the crystal's structure and ground state.", "In a separate calculation of its elastic constants at 0 K, a strain lowered the structure's energy, so it came out mechanically unstable. These values are for it undistorted."]}, "run_times": {"this_property": ["HSE06 single point (8 atoms, 36 k-points): 13 s on 16 vCPUs (AMD EPYC).", "HSE06 DFPT permittivity and Born charges with their ground state (8 atoms, 36 k-points, 288-point k-mesh for the field's response in a reduced basis, 640-point k-mesh for the sum of the electric susceptibility, 2×2×2 k-mesh for the exact exchange in that response): 28 min on 32 vCPUs (Intel Xeon).", "Together these used 15 vCPU-hours."]}}